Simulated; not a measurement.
{"formula": "Sc6IrPt5", "space_group": "Cmmm", "property": "Mössbauer parameters", "of": {"nucleus": "193Ir"}, "method": {"name": "r²SCAN", "program": "dft", "known_error": "These runs use's own PAW data, which differ from the ground state's."}, "notes": ["Spin–orbit coupling is left out, which can move the gradients at and beside Ir and Pt. In our tests it moved some heavy elements' by next to nothing, and Bi's in Bi₂Se₃ by over half."], "caution": "Some of these results are doubtful; see the notes after them.", "structure": {"cell": {"a": 4.643, "b": 13.929, "c": 6.507}, "sites": [["Sc", "4k", 0, 0, 0.2479], ["Sc", "8n", 0, 0.3348, 0.2484], ["Ir", "2b", 0.5, 0, 0], ["Pt", "2c", 0.5, 0, 0.5], ["Pt", "4i", 0, 0.1647, 0], ["Pt", "4j", 0, 0.1682, 0.5]], "relaxed_in": "r²SCAN", "starting_structure": "a calculated one from the Alexandria database"}, "values": {"sites": {"Ir": {"isomer_shift_mm_per_s": 1.65, "quadrupole_splitting_mm_per_s": 0.14}}}, "ground_state": {"method": "r²SCAN", "program": "dft", "energy_above_hull_meV_per_atom": 22, "magnetic_order": "none"}, "notes_on_the_results": {"notes": ["The parameters are for atoms at rest. Velocities are for the γ ray of 73 keV. The splitting has the sign of eQVzz, for the ground level's tabulated quadrupole moment Q of +751 mb (Stone, IAEA, INDC(NDS)-0833, 2021).", "At Ir, a coarser mesh of k-points changes the quadrupole splitting by 0.05 mm/s.", "So its gradient, in 10²¹ V/m², isn't given as a value: Vzz = +0.87 at 36° to its shortest bond (to Sc) and η = 0.34.", "By Löwdin's projections in the DFT code, Ir's d orbitals hold 8.18 electrons, and dxy + dx²−y² − (dxz + dyz)/2 − dz² is 0.00, with z along the axis of Vzz. These counts move charge from anions to cations, so they compare only between sites with like neighbours, and to about 0.03 electron. A positive imbalance makes Vzz more positive, but uneven p orbitals, which aren't counted, often outweigh it.", "The isomer shift is against Ir metal, from the density at the nucleus by a straight line that is fitted to the measured shifts of 7 sites. So few sites make the known error itself unsure, and five of them are complex ions, which we calculated in salts of our own choice.", "The remaining notes are on the crystal's structure and ground state.", "The crystal's relaxation began in space group P2/m with 12 atoms in the primitive cell, and ended within 0.03 Å of the higher symmetry of space group Cmmm."]}, "run_times": {"this_property": ["r²SCAN single point with electric field gradients (12 atoms, 900 k-points): 58 s on 16 vCPUs (Intel Xeon).", "r²SCAN single point with electric field gradients on a coarser k-mesh as a check (12 atoms, 440 k-points): 55 s on 4 vCPUs (Intel Xeon).", "r²SCAN single point (12 atoms, 440 k-points): 24 s on 16 vCPUs (AMD EPYC).", "Together these used 26 vCPU-minutes."]}}